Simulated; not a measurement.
{"formula": "ThSn2O6", "space_group": "C2/m", "property": "effective masses", "method": {"name": "r²SCAN without spin–orbit coupling or phonons, as the bare bands' conductivity masses, averaged over each edge's carriers at 300 K", "program": "The DFT code and BoltzTraP2 26.3.1"}, "notes": ["A carrier's mass is the harmonic mean over directions.", "The distance to the next band is the least at one k-point, among the states within 0.1 eV of the edge.", "In reality an actinide's 5f bands are much changed by spin–orbit coupling and by correlation, which are left out, so the figures for any edge that is made of them are only a rough guide.", "Coordinates of k are in the reciprocal axes of the conventional cell.", "The remaining notes are on the crystal's structure and ground state.", "The gap in r²SCAN is typically 20 to 30% too narrow, by our tests.", "With spin–orbit coupling a gap in r²SCAN is usually too narrow, so it needn't be nearer the real one than the gap without."], "caution": "Some of these results are doubtful; see the notes after them.", "structure": {"cell": {"a": 10.479, "b": 3.957, "c": 7.272, "beta": 120.22}, "sites": [["Th", "2a", 0, 0, 0], ["Sn", "4i", 0.174, 0, 0.602], ["O", "4i", 0.0195, 0, 0.6921], ["O", "4i", 0.2744, 0, 0.4039], ["O", "4i", 0.3541, 0, 0.894]], "relaxed_in": "r²SCAN", "starting_structure": "a calculated one from the Open Quantum Materials Database"}, "values": {"electron_mass_mₑ": 0.42, "electron_masses_by_direction_mₑ": {"at 12° from a": 0.37, "along b": 0.42, "at 12° from the normal to the ab plane": 0.5}, "electron_density_of_states_mass_mₑ": 0.42, "effective_density_of_conduction_states_at_300_K_per_cm3": 6.8e+18, "conduction_bottom_at": "Γ", "distance_to_the_next_conduction_band_eV": 1.86, "hole_mass_mₑ": 5.0, "hole_masses_by_direction_mₑ": {"along b": 3.1, "at 16° from the normal to the bc plane": 5.2, "at 16° from c": 12}, "hole_density_of_states_mass_mₑ": 8.6, "effective_density_of_valence_states_at_300_K_per_cm3": 6.4e+20, "valence_top_at": "near k = (0.01, 0.15, −0.46)", "distance_to_the_next_valence_band_eV": 0.11}, "ground_state": {"method": "r²SCAN", "program": "dft", "energy_above_hull_meV_per_atom": 80, "magnetic_order": "none"}, "notes_on_the_results": {"notes": ["With spin–orbit coupling the valence top is at Γ, so the holes' masses may differ from these."], "on_the_method": {"known_error": "We have no test on bands as narrow as its holes', whose masses depend strongly on the functional, and whose real carriers often hop as small polarons."}}, "run_times": {"this_property": ["r²SCAN single point with band energies, 2 runs (9 atoms, 72 k-points): 9 s (bands at 1 k-point) and 16 s (bands at 128 k-points) on 4 vCPUs (Intel Xeon).", "r²SCAN single point with band energies, 4 runs (9 atoms, 72 k-points): from 8 s (bands at 292 k-points) to 11 s (bands at 320 k-points) on 16 vCPUs (Intel Xeon), summing to 35 s.", "BoltzTraP2, band interpolation and Boltzmann transport (9 atoms, 5 bands, 639 irreducible k-points): 12 s on 4 vCPUs (AMD EPYC).", "Together these used 12 vCPU-minutes."]}}